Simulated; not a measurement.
{"formula": "ScMgPt5Si2", "space_group": "P4/mmm", "property": "electric field gradients and quadrupole couplings", "method": {"name": "r²SCAN", "program": "dft", "known_error": "These runs use's own PAW data, which differ from the ground state's."}, "notes": ["The gradients are for atoms at rest. Vzz is the tensor's principal value of largest size. A coupling is the size of eQVzz/h, for the isotope's tabulated quadrupole moment Q (Stone, IAEA, INDC(NDS)-0833, 2021). A site's number counts its element's sites in the structure's order.", "Spin–orbit coupling is left out, which can move the gradients at and beside Pt. In our tests it moved some heavy elements' by next to nothing, and Bi's in Bi₂Se₃ by over half."], "caution": "Some of these results are doubtful; see the notes after them.", "values": {"sites": {"Sc": {"Vzz_1e21_V_per_m2": -1.53, "asymmetry": 0.0, "isotope": "45Sc", "quadrupole_coupling_size_MHz": 8.16, "highest_NQR_line_MHz": 1.75}, "Mg": {"Vzz_1e21_V_per_m2": 0.25, "asymmetry": 0.0, "isotope": "25Mg", "quadrupole_coupling_size_MHz": 1.22, "highest_NQR_line_MHz": 0.366}, "Pt1": {"Vzz_1e21_V_per_m2": -7.9, "asymmetry": 0.0, "Vzz_axis": "along c"}, "Pt2": {"Vzz_1e21_V_per_m2": -8.48, "asymmetry": 0.38, "Vzz_axis": "at right angles to c"}, "Si": {"Vzz_1e21_V_per_m2": -0.45, "asymmetry": 0.0}}}, "structure": {"cell": {"a": 4.015, "c": 8.793}, "sites": [["Sc", "1a", 0, 0, 0], ["Mg", "1b", 0, 0, 0.5], ["Pt", "1d", 0.5, 0.5, 0.5], ["Pt", "4i", 0, 0.5, 0.2696], ["Si", "2h", 0.5, 0.5, 0.1297]], "relaxed_in": "r²SCAN", "starting_structure": "a calculated one from the Alexandria database"}, "ground_state": {"method": "r²SCAN", "program": "dft", "energy_above_hull_meV_per_atom": 76, "magnetic_order": "none"}, "notes_on_the_results": {"notes": ["By Löwdin's projections in the DFT code, Pt1's d orbitals hold 9.23 electrons, and dxy + dx²−y² − (dxz + dyz)/2 − dz² is +0.08, with z along the axis of Vzz; Pt2's d orbitals hold 9.06 electrons, and dxy + dx²−y² − (dxz + dyz)/2 − dz² is +0.13, with z along the axis of Vzz. These counts move charge from anions to cations, so they compare only between sites with like neighbours, and to about 0.03 electron. A positive imbalance makes Vzz more positive, but uneven p orbitals, which aren't counted, often outweigh it.", "The gradient at Pt1 and Pt2 is what is left of large parts that cancel.", "At Sc, Mg and Si, a coarser mesh of k-points may change the gradient by up to a quarter, or by 0.04 × 10²¹ V/m² where it is small.", "We haven't compared a gradient at Pt1 and Pt2 with measurement, so the known error doesn't cover it."]}, "run_times": {"this_property": ["r²SCAN single point with electric field gradients (9 atoms, 2,700 k-points): 1.7 min on 4 vCPUs (Intel Xeon).", "r²SCAN single point with electric field gradients on a coarser k-mesh as a check (9 atoms, 1,210 k-points): 55 s on 4 vCPUs (Intel Xeon).", "r²SCAN single point (9 atoms, 576 k-points): 22 s on 4 vCPUs (AMD EPYC).", "Together these used 12 vCPU-minutes."]}}